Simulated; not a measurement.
{"formula": "Sr2SnO4", "space_group": "Cmce", "property": "core-level shift in X-ray photoemission", "of": {"line": "Sr 3d", "reference": "strontium, in space group 225"}, "method": {"name": "r²SCAN without spin–orbit coupling, with a core electron taken out of one atom in a supercell of 84 atoms, and the valence electrons relaxed (ΔSCF). Our own script subtracts the reference crystal's result", "program": "VASP 6.6.1, with our DFT code and pydefect 0.10.1 for a charged supercell's images", "known_error": "In our tests on 16 lines of oxides with a gap, 11 shifts were 0.4 to 1.5 eV above the measured ones, by 1.1 on average, and the others, which were Ti's and those of the narrow-gap Bi₂O₂Se, were up to 0.8 below them."}, "notes": ["The hole leaves the supercell charged. The screening part includes a correction of +0.53 eV for its periodic images, with the electrons' permittivity of 3.6 to 3.7 that our DFT code gives in r²SCAN.", "Counted from the valence band's top, as the known error's measurements of such crystals are too, a shift tells as much of that top as of the atom's charge. Counted from the Fermi level, as most spectra are, the line would lie higher by up to that top's real distance from the conduction band. The top is r²SCAN's, whose error differs between kinds of state, so a small shift between two crystals with unlike tops may be the functional's.", "A positive shift is a higher binding energy than the reference's. The initial-state part is from the level's depth in the ground state, and the screening part is positive where the hole is screened less well than in the reference. Satellites, vibrations and surfaces are left out.", "The level's depth is from the crystal's own cell, and the screening part from two runs of the supercell with the same settings, with the hole and without. There the hole's atom is a species of its own, and the others may have softer PAW files.", "The reference was calculated at its measured structure.", "The remaining notes are on the crystal's structure and ground state.", "The gap in r²SCAN is typically 20 to 30% too narrow, by our tests."], "values": {"binding_energy_from_the_valence_band_top_eV": 131.25, "binding_energy_shift_eV": -2.95, "initial_state_part_eV": -4.69, "screening_part_eV": 1.73, "counted_from": "the valence band's top", "reference_counted_from": "the Fermi level"}, "structure": {"cell": {"a": 5.719, "b": 12.534, "c": 5.806}, "sites": [["Sr", "8f", 0, 0.1469, 0.4873], ["Sn", "4a", 0, 0, 0], ["O", "8e", 0.25, 0.4834, 0.25], ["O", "8f", 0, 0.1628, 0.0466]], "relaxed_in": "r²SCAN", "starting_structure": "a calculated one from the Materials Project"}, "ground_state": {"method": "r²SCAN", "program": "our DFT code", "energy_above_hull_meV_per_atom": 0, "magnetic_order": "none"}, "run_times": {"this_property": ["Our DFT code, r²SCAN DFPT permittivity and Born charges with their ground state (14 atoms, 48 k-points, further k-points of its own for the field's response): 11 s on 16 vCPUs (AMD EPYC).", "pydefect, image-charge correction: 2 s on 4 vCPUs (AMD EPYC).", "Its runs, timed or not, include those on its reference."]}}